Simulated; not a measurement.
{"formula": "RbHgSnTe3", "space_group": "Cmcm", "property": "optical response and colour of a metal", "method": {"name": "r²SCAN+rVV10", "program": "dft", "known_error": "In our tests on 21 metals, its reflectance near 633 nm missed the measured one by 4 percentage points in the median, but by 19 to 28 in copper, TiN and AuAl₂, and in an earlier test by 38 in VN."}, "notes": ["The spectrum is that of independent particles, without local fields or spin–orbit coupling. The free electrons' damping isn't calculated, but taken as 0.1 eV. The transitions between bands are smeared by 0.1 eV, and their lifetimes, which would smooth peaks and dips, are left out.", "A reflectance is a flat surface's at normal incidence, and the colour is that of its mirror reflection in daylight. They and ε are means over polarisations. The film is free-standing and has that mean ε, and the sunlight is AM1.5G. The sphere is far smaller than the wavelength, and a value for a range is a mean over photon energy.", "The lowest plasmon is taken as the first energy at which ε₁ rises through zero with an ε₂ under 2, or under 5 if that zero is sharp. The strongest peak of energy loss can lie far higher. Over 8 eV ε₁ often grazes zero, so the plasmon can be many eV wide, and another zero could have counted. Its energy hasn't been tested against measurement."], "structure": {"cell": {"a": 4.475, "b": 15.608, "c": 11.797}, "sites": [["Rb", "4c", 0, 0.2538, 0.25], ["Hg", "4c", 0, 0.5598, 0.25], ["Sn", "4a", 0, 0, 0], ["Te", "4c", 0, 0.9428, 0.25], ["Te", "8f", 0, 0.3655, 0.536]], "relaxed_in": "r²SCAN+rVV10", "starting_structure": "a calculated one from the Open Quantum Materials Database"}, "values": {"unscreened_plasma_energy_of_free_electrons_eV": 2.17, "least_unscreened_plasma_energy_over_polarisations_eV": 1.4, "polarisation_of_plasmon_and_onset": "along a", "lowest_plasmon_eV": 12.41, "interband_onset_eV": 0.55, "reflectance_percent": {"450 nm": 35, "550 nm": 37, "633 nm": 34, "650 nm": 33}, "permittivity_at_633_nm": {"ε1": 12, "ε2": 5.5}, "interband_ε2": {"0.5 eV": 0.85, "0.75 eV": 3.3, "1 eV": 4.0, "1.25 eV": 4.5, "1.5 eV": 5.5, "2 eV": 6.2, "3 eV": 10, "5 eV": 6.6}, "colour_CIELAB": {"L*": 67, "a*": -2, "b*": 2, "C*": 2}, "sunlight_absorbed_by_an_opaque_piece_percent": 67, "daylight_through_a_10_nm_film_percent": 41, "width_of_hyperbolic_range_eV": 0.11, "absorption_of_a_small_sphere_in_water_um2_per_um3": {"400 to 700 nm": 8.0, "700 to 1350 nm": 3.7}, "mean_interband_ε2_from_800_to_2500_nm": 3.9}, "ground_state": {"method": "r²SCAN+rVV10", "program": "dft", "energy_above_hull_meV_per_atom": 50, "magnetic_order": "none"}, "notes_on_the_results": {"notes": ["The free electrons' plasma energy is 2.17 eV (2.5 along a, 1.4 along b and 2.4 along c). The plasmon is given for light polarised along a, where the crystal conducts best. That polarisation's ε₁ first rises through zero at 0.64 eV, but with an ε₂ of 4.9 that is too damped to count as a plasmon. With such a loss a zero counts only if its width is under a fifth of its energy, and this one's width is 0.20 eV, which depends on the assumed damping. The lowest zero that is sharp, or has little loss, is the plasmon at 12.41 eV. By axis, the lowest plasmons are: none under 8 eV (a zero at 0.64 eV is too damped) along a, none under 8 eV (a zero at 0.39 eV is too damped) along b and 0.60 eV along c.", "Up to 8 eV, the mean ε₂ of the transitions between bands has local peaks of 6.5 at 1.4 eV, 10 at 2.3 eV and 15 at 3.6 eV. For light polarised along a, the ε₂ of the transitions between bands first reaches 1 at 0.55 eV. A clear window, in which it stays under 1 just above the plasmon, is looked for only where the plasmon lies under 5 eV.", "At 633 nm, depending on the polarisation, it reflects 36% along a, 30% along b and 36% along c, a contrast of 6 points.", "Between 0.5 and 5 eV, a small sphere of it in water absorbs with its most prominent peak at 0.57 eV, where its cross-section for each volume is 9.5 μm² per μm³ and ε is −1.9 + 3.7i for the polarisation that absorbs most. By 5 eV that cross-section has risen further, to 75. The sphere's plasmon needs ε₁ near −3.5 and a small ε₂.", "From 0.45 eV to 0.56 eV the crystal is hyperbolic: ε₁ is negative for one polarisation and positive for another, and in both larger in size than ε₂. The loss matters least at 0.51 eV, where ε is −9.4 + 5.3i along a, 5.3 + 2.9i along b and −6.3 + 4.7i along c. Its lower end is set by the positive ε₁, and just beyond it ε is 2.7 + 3.2i along b. Its upper end is set by the negative ε₁, and just beyond it ε is −4.2 + 4.6i along a."]}, "run_times": {"this_property": ["r²SCAN+rVV10 single point with independent-particle optics (12 atoms, 160 k-points, 40-point k-mesh for the optics, 202 bands, k·p interpolation between the k-points): 1.8 min on 16 vCPUs (Intel Xeon)."]}}